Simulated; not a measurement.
{"formula": "Na2Sc3Cl8", "space_group": "Cm", "property": "electric field gradients and quadrupole couplings", "method": {"name": "r²SCAN", "program": "dft", "known_error": "In our tests on 74 crystals, none a known magnet or with a U, 83 quadrupole couplings lay typically 10% from the measured ones, but small ones can be far off, and in four salts with nearly degenerate d orbitals Fe's Mössbauer splittings were mostly 1.6 to 3 times too large."}, "notes": ["The gradients are for atoms at rest. Vzz is the tensor's principal value of largest size. A coupling is the size of eQVzz/h, for the isotope's tabulated quadrupole moment Q (Stone, IAEA, INDC(NDS)-0833, 2021). A site's number counts its element's sites in the structure's order.", "The gradients are those of the magnetic state, whose order, uneven filling of the orbitals or slight distortion can give a site a gradient or an asymmetry that the structure's symmetry forbids. Where it makes a site's atoms differ, the largest is given. An NQR line leaves out the hyperfine field of that order, which would split it.", "The remaining notes are on the crystal's structure and ground state.", "r²SCAN can choose the wrong magnetic order, or give one to a crystal that really has none."], "caution": "Some of these results are doubtful; see the notes after them.", "values": {"sites": {"Na1": {"Vzz_1e21_V_per_m2": -0.6, "asymmetry": 0.97, "isotope": "23Na", "quadrupole_coupling_size_MHz": 1.51, "highest_NQR_line_MHz": 0.865}, "Na2": {"Vzz_1e21_V_per_m2": -0.73, "asymmetry": 0.14, "isotope": "23Na", "quadrupole_coupling_size_MHz": 1.84, "highest_NQR_line_MHz": 0.922}, "Sc1": {"Vzz_1e21_V_per_m2": -0.86, "asymmetry": 0.15, "isotope": "45Sc", "quadrupole_coupling_size_MHz": 4.56, "highest_NQR_line_MHz": 0.975}, "Sc2": {"Vzz_1e21_V_per_m2": -2.24, "asymmetry": 0.62, "isotope": "45Sc", "quadrupole_coupling_size_MHz": 11.9, "highest_NQR_line_MHz": 2.45}, "Cl1": {"Vzz_1e21_V_per_m2": -4.66, "asymmetry": 0.51, "Vzz_axis": "at 89° to its shortest bond (to Sc)", "isotope": "35Cl", "quadrupole_coupling_size_MHz": 9.21, "highest_NQR_line_MHz": 4.81}, "Cl2": {"Vzz_1e21_V_per_m2": -6.67, "asymmetry": 0.21, "Vzz_axis": "at 89° to its shortest bond (to Sc)", "isotope": "35Cl", "quadrupole_coupling_size_MHz": 13.2, "highest_NQR_line_MHz": 6.64}, "Cl3": {"Vzz_1e21_V_per_m2": 2.45, "asymmetry": 0.05, "Vzz_axis": "at 32° to its shortest bond (to Sc)", "isotope": "35Cl", "quadrupole_coupling_size_MHz": 4.83, "highest_NQR_line_MHz": 2.42}, "Cl4": {"Vzz_1e21_V_per_m2": 1.69, "asymmetry": 0.83, "Vzz_axis": "at 50° to its shortest bond (to Sc)", "isotope": "35Cl", "quadrupole_coupling_size_MHz": 3.33, "highest_NQR_line_MHz": 1.85}, "Cl5": {"Vzz_1e21_V_per_m2": -4.74, "asymmetry": 0.02, "Vzz_axis": "at 84° to its shortest bond (to Sc)", "isotope": "35Cl", "quadrupole_coupling_size_MHz": 9.36, "highest_NQR_line_MHz": 4.68}, "Cl6": {"Vzz_1e21_V_per_m2": 3.94, "asymmetry": 0.59, "Vzz_axis": "at 35° to its shortest bond (to Sc)", "isotope": "35Cl", "quadrupole_coupling_size_MHz": 7.78, "highest_NQR_line_MHz": 4.11}}}, "structure": {"cell": {"a": 13.959, "b": 7.29, "c": 6.325, "beta": 102.54}, "sites": [["Na", "2a", 0, 0, 0], ["Na", "2a", 0.4613, 0, 0.2814], ["Sc", "2a", 0.7232, 0, 0.0658], ["Sc", "4b", 0.2228, 0.2727, 0.6349], ["Cl", "2a", 0.1167, 0, 0.7161], ["Cl", "2a", 0.3219, 0, 0.5188], ["Cl", "2a", 0.5895, 0, 0.713], ["Cl", "2a", 0.8329, 0, 0.4804], ["Cl", "4b", 0.1172, 0.2657, 0.2333], ["Cl", "4b", 0.3457, 0.2566, 0.0003]], "relaxed_in": "r²SCAN", "starting_structure": "a calculated one from the Alexandria database"}, "ground_state": {"method": "r²SCAN", "program": "dft", "energy_above_hull_meV_per_atom": 30, "magnetic_order": "antiferromagnetic"}, "notes_on_the_results": {"notes": ["By Löwdin's projections, Cl1's p orbital along the axis of Vzz holds 1.92 electrons, and the two across it 1.84 each on average; Cl2's p orbital along the axis of Vzz holds 1.94 electrons, and the two across it 1.84 each on average; Cl5's p orbital along the axis of Vzz holds 1.92 electrons, and the two across it 1.85 each on average. These counts move charge from anions to cations, so they compare only between sites with like neighbours, and to about 0.03 electron. In our tests an imbalance of under 0.2 electron followed the gradient poorly.", "Where the asymmetry is near 1, Vzz's sign and axis say little.", "The remaining notes are on the crystal's structure and ground state.", "The crystal's relaxation began in space group C2/m with 13 atoms in the primitive cell, and didn't keep that symmetry.", "Against the structure on which the magnetic orders were first compared, the lowest one's relaxation strains the crystal by up to 1.8% and shifts atoms by up to 0.32 Å.", "Without a U, the gap in r²SCAN of a compound with moments on an open d shell can be several times too narrow."]}, "run_times": {"this_property": ["r²SCAN single point with electric field gradients (26 atoms, 32 k-points, spin-polarised): 53 s on 16 vCPUs (Intel Xeon).", "r²SCAN single point (26 atoms, 32 k-points, spin-polarised): 63 s on 16 vCPUs (Intel Xeon).", "Together these used 31 vCPU-minutes."]}}